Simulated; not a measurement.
{"formula": "NiTiF6", "space_group": "R-3", "property": "magnetic ground state among collinear orders", "method": {"name": "r²SCAN+U (U = 2.4 eV on Ni and 1.4 eV on Ti)", "program": "dft", "known_error": "On oxides and halides with a U in our tests, it told rightly whether a magnet has a net moment or is an antiferromagnet in 158 of 184, missed measured ordered moments by 0.3 μB on average, and gave an order to 10 of 11 that really have none. Its competing phases and elements may have used one too. Put on one zero, their energies agreed within 0.13 meV per atom in nine of ten, but about one magnetic run in fifty ended in another state."}, "notes": ["The moments are spins alone, and a site's is that within a sphere whose radius is about 0.4 of its atom's shortest bond.", "In our tests on five chlorides and bromides, the gap in r²SCAN with a U was up to 1.5 eV too narrow. We have tested no fluoride, whose gap may be several eV too narrow."], "caution": "Some of these results are doubtful; see the notes after them.", "values": {"magnetic_order": "antiferromagnetic", "kind_of_order_is_decided_in_this_method": true, "net_moment_μB_per_formula_unit": 0.0, "site_moments_μB": {"Ni": [1.76, -1.76]}, "list_of_orders": [{"order": "the ground state's order (spins opposed in 2/3 of the Ni–Ni pairs at 5.10 Å and 1/3 at 5.36 Å)", "energy_meV_per_magnetic_atom": -1.8}, {"order": "spins opposed in none of the Ni–Ni pairs at 5.10 Å and all at 5.36 Å", "energy_meV_per_magnetic_atom": -1.5}, {"order": "spins opposed in 2/3 of the Ni–Ni pairs at 5.10 Å and 2/3 at 5.36 Å", "energy_meV_per_magnetic_atom": -0.2}, {"order": "parallel spins", "energy_meV_per_magnetic_atom": 0}]}, "structure": {"cell": {"a": 5.098, "c": 13.456}, "sites": [["Ni", "3a", 0, 0, 0], ["Ti", "3b", 0, 0, 0.5], ["F", "18f", 0.0115, 0.3948, 0.2472]], "relaxed_in": "r²SCAN+U (U = 2.4 eV on Ni and 1.4 eV on Ti)", "starting_structure": "a calculated one, made by putting other elements into a structure from the Materials Project or the Crystallography Open Database and relaxing it with the learned potential PET-OMat"}, "ground_state": {"method": "r²SCAN+U", "program": "dft", "energy_above_hull_meV_per_atom": 0}, "notes_on_the_results": {"notes": ["By their coarse meshes of k-points, the list's energies can be several meV off.", "Spins are opposed in 2/3 of the Ni–Ni pairs at 5.10 Å and in 1/3 at 5.36 Å. The spins form alternating (101) layers, 4.2 Å apart.", "This is the lowest state found from five collinear starts. The list's distances and energies, per Ni, are from rougher runs with fewer k-points, on the structure relaxed from parallel spins. With the full k-points, and relaxed only where that promised a gain, this state lies 1.8 meV per Ni below parallel spins. Relaxing this order promised next to no gain, so its structure is the one to which the parallel start relaxed. The list leaves out the state without moments, which lies at +3025."]}}